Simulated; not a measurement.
{"formula": "SrCa2Cu2Ge2", "space_group": "R-3m", "property": "relaxed structure and formation energy", "method": {"name": "r²SCAN", "program": "dft", "known_error": "On alloys and other crystals with few anions or none in our tests, it missed measured formation enthalpies by 0.05 eV per atom and volumes by 1.5% on average. Its competing phases and elements may have used any of our builds. Put on one zero, their energies agreed within 0.13 meV per atom in nine of ten, but about one magnetic run in fifty ended in another state."}, "notes": ["A learned potential took the relaxation's first steps, and DFT finished it. No distortion of lower symmetry was looked for, except any that an order of spins or orbitals brings, so the crystal may be unstable against one.", "The hull is built from a list of measured and predicted phases of these elements, in the same method. Most of those were relaxed by a learned potential and then loosely by DFT, which in a few left the potential's cell as it was.", "In our tests the cohesive energies of 22 transition metals missed by 0.4 eV per atom on average, and a compound carries its elements' errors in proportion.", "The states at the Fermi level are averaged over about 0.1 eV.", "The formation energy is relative to fcc Sr (ferromagnetic in r²SCAN, unlike the real metal; the moments lower that metal by about 8 meV per Sr atom), fcc Ca, fcc Cu and diamond Ge.", "Our list of phases has no other structure of this formula, so none was compared."], "structure": {"cell": {"a": 4.431, "c": 29.014}, "sites": [["Sr", "3a", 0, 0, 0], ["Ca", "6c", 0, 0, 0.1254], ["Cu", "6c", 0, 0, 0.4083], ["Ge", "6c", 0, 0, 0.2559]], "relaxed_in": "r²SCAN", "before_relaxation": {"source": "a calculated one from the Alexandria database", "space_group": "R-3m", "cell": {"a": 4.447, "c": 29.444}, "sites": [["Sr", "3a", 0, 0, 0], ["Ca", "6c", 0, 0, 0.1253], ["Cu", "6c", 0, 0, 0.4074], ["Ge", "6c", 0, 0, 0.257]]}}, "values": {"formation_energy_eV_per_atom": -0.473, "energy_above_hull_meV_per_atom": 60, "cohesive_energy_eV_per_atom": 3.55, "band_gap_eV": 0.0, "states_at_fermi_level_per_eV_per_atom": 0.32, "unenhanced_sommerfeld_coefficient_mJ_per_K2_per_mol_of_atoms": 0.75, "density_g_per_cm3": 4.44, "volume_Å3_per_atom": 23.49, "magnetic_order": "none", "dimensions_of_bonding": 3, "is_polar": false, "nearest_neighbours_Å": {"Cu–Ge": 2.56, "Ca–Ge": 2.91, "Sr–Cu": 3.36}, "neighbours": {"Sr": "6 Cu at 3.36 Å, 6 Ge at 3.40 Å and 2 Ca at 3.64 Å", "Ca": "3 Ge at 2.91 Å, 3 Cu at 2.95 Å, 3 Ca at 3.50 Å and 1 Sr at 3.64 Å", "Cu": "3 Ge at 2.56 Å, 3 Ca at 2.95 Å and 3 Sr at 3.36 Å", "Ge": "3 Cu at 2.56 Å, 3 Ca at 2.91 Å and 3 Sr at 3.40 Å"}, "lowest_mixture_of_other_formulas": [{"formula": "CaCuGe", "space_group": "Pnma", "share_of_atoms": 0.429, "formation_energy_eV_per_atom": -0.515, "structure_is_from": "the Materials Project"}, {"formula": "SrCaGe", "space_group": "Pnma", "share_of_atoms": 0.429, "formation_energy_eV_per_atom": -0.728, "structure_is_from": "the Materials Project"}, {"formula": "Cu", "share_of_atoms": 0.143}], "energy_above_that_mixture_meV_per_atom": 60}, "notes_on_the_results": {"notes": ["No moments survive from a start with parallel spins."]}, "run_times": {"relaxation_and_ground_state": ["The learned potential PET-MAD, first guess at the structure, which DFT may not use (7 atoms): 9 s on 4 vCPUs (AMD EPYC).", "r²SCAN single point, 4 runs (7 atoms): from 8 s (50 k-points, spin-polarised) to 14 s (675 k-points) on 4 vCPUs (AMD EPYC), summing to 40 s.", "r²SCAN relaxation (7 atoms, 338 k-points, 4 steps): 7 s on 16 vCPUs (AMD EPYC).", "r²SCAN single point with band energies (7 atoms, 338 k-points, bands at 156 k-points): 25 s on 4 vCPUs (AMD EPYC).", "Together these used 6.8 vCPU-minutes."]}}